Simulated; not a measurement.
{"formula": "CrNiP", "space_group": "P-62m", "property": "Bader charges", "method": {"name": "r²SCAN, with Bader's analysis of the density", "program": "our DFT code", "known_error": "In our tests on over 100 crystals, our DFT code's and VASP's mean charges of an element differed by 0.01 e in the median, and by about 0.3 e at most, in perchlorates, where our DFT code's match a calculation with all the electrons."}, "notes": ["Sites are numbered by element in the order of the structure's list, and are given only where an element's atoms differ by 0.05 e or more.", "A Bader charge is not an oxidation state: in a salt it's usually smaller, and in an alloy it also counts how the atoms share the space.", "Our own script averages the atoms' charges, and gives any maximum of the density on a bond between two like atoms of a non-metal or metalloid to those atoms.", "Electrons between the atoms, as in an electride, count as an atom's unless the density has a maximum there.", "The remaining notes are on the crystal's structure and ground state.", "A real form can lie above another if it is made at high pressure or temperature. DFT can also misrank two forms, as r²SCAN puts rutile above anatase, and hcp Co above bcc.", "r²SCAN puts the magnetic metals Cr, Fe and Co too low in energy beside many of their compounds, so one that has been made can seem unstable, most of all where that element is among its competing phases.", "r²SCAN can give a metal moments that are too large, or that the real one lacks, and can choose the wrong order.", "r²SCAN's large moments on Cr made several metals' volumes over 5% too large in our tests."], "caution": "The crystal's structure or ground state is in some doubt; see the notes after the results.", "values": {"mean_charges_e": {"Cr": 1.02, "Ni": -0.05, "P": -0.97}, "charges_of_unlike_sites_e": {"P1": -0.87, "P2": -1.03}, "mean_basin_volumes_Å3": {"Cr": 9.8, "Ni": 10.8, "P": 15.2}}, "structure": {"cell": {"a": 5.953, "c": 3.502}, "sites": [["Cr", "3f", 0.4033, 0, 0], ["Ni", "3g", 0.7441, 0, 0.5], ["P", "1a", 0, 0, 0], ["P", "2d", "1/3", "2/3", 0.5]], "relaxed_in": "r²SCAN", "starting_structure": "a calculated one from the Materials Project"}, "ground_state": {"method": "r²SCAN", "program": "our DFT code", "energy_above_hull_meV_per_atom": 19, "magnetic_order": "ferromagnetic"}, "notes_on_the_results": {"notes": ["The remaining notes are on the crystal's structure and ground state.", "The crystal lies 19 meV per atom above another structure of this formula, one from the Materials Project in space group Pnma."]}, "run_times": {"this_property": ["Our DFT code, r²SCAN single point with Bader charges (9 atoms, 1,134 k-points, spin-polarised): 2.0 min on 4 vCPUs (AMD EPYC)."]}}